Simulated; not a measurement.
{"series": "Responses to fields and strains: GaN with 12 X on cation sites and 12 Sn on cation sites, in a cell of 48 formula units, stress-free", "what_changes": "the element X", "about": "These values are gathered from the members' own records, and the series may have further members that aren't given here. A pair of members is compared in the methods that have both. The methods disagree on it if two put it in opposite orders, each by more than any stated margin, and it's otherwise too close to tell if one is within that margin. Signs are counted likewise. A percentage is null where the mean size is within the margin. Agreement between methods doesn't show that they're right.", "quantities": [{"quantity": "the wurtzite phase's static permittivity along c", "methods_and_checks": ["DFT, for one domain at 0 K, from structures that the learned potential PET-MAD proposed. Each functional has its own relaxations. Against measurements, the static permittivity of stress-free cells in r²SCAN+rVV10 had errors of +0 to +1% (2 values) in GaN."], "members": [{"member": "Be", "r²SCAN+rVV10": 12.79, "r²SCAN": 12.89, "PBEsol": 13.62, "LDA": 13.09, "HSE06": 12.32}, {"member": "Mg", "note": "Its own record lists a doubt. In PBEsol and LDA the wurtzite phase's gap is under 0.6 eV, where a functional's error in the gap can weigh heavily on the responses.", "r²SCAN+rVV10": 11.7, "r²SCAN": 11.76, "PBEsol": 12.96, "LDA": 12.32, "HSE06": 11.12}, {"member": "Ca", "note": "Its own record lists a doubt. In r²SCAN+rVV10 and r²SCAN the wurtzite phase's gap is under 0.6 eV, where a functional's error in the gap can weigh heavily on the responses.", "r²SCAN+rVV10": 12.98, "r²SCAN": 13.06, "HSE06": 12.15}, {"member": "Sr", "note": "No value in r²SCAN+rVV10. Its gap is under 0.3 eV, so no response was calculated.", "HSE06": 13.92}, {"member": "Zn", "note": "Its own record lists a doubt. In r²SCAN+rVV10 and r²SCAN the wurtzite phase's gap is under 0.6 eV, where a functional's error in the gap can weigh heavily on the responses.", "r²SCAN+rVV10": 13.33, "r²SCAN": 13.4, "HSE06": 12.02}], "agreement": {"margin": 0.05, "all methods": {"on_each_member's_sign": {"agree": 4, "disagree": 0}, "on_each_pair's_order": {"agree": 3, "disagree": 3}}, "r²SCAN+rVV10 against HSE06": {"on_each_member's_sign": {"agree": 4, "disagree": 0}, "on_each_pair's_order": {"agree": 3, "disagree": 3}, "mean_difference": 0.797, "mean_absolute_difference_as_percent_of_the_mean_size": 6.7, "mean_absolute_difference_in_changes_between_members_as_percent_of_their_mean_size": 74.3}, "r²SCAN against HSE06": {"on_each_member's_sign": {"agree": 4, "disagree": 0}, "on_each_pair's_order": {"agree": 3, "disagree": 3}, "mean_difference": 0.875, "mean_absolute_difference_as_percent_of_the_mean_size": 7.4, "mean_absolute_difference_in_changes_between_members_as_percent_of_their_mean_size": 72.4}, "PBEsol against HSE06": {"on_each_member's_sign": {"agree": 2, "disagree": 0}, "on_each_pair's_order": {"agree": 1, "disagree": 0}, "mean_difference": 1.57, "mean_absolute_difference_as_percent_of_the_mean_size": 13.4, "mean_absolute_difference_in_changes_between_members_as_percent_of_their_mean_size": 45.0}, "LDA against HSE06": {"on_each_member's_sign": {"agree": 2, "disagree": 0}, "on_each_pair's_order": {"agree": 1, "disagree": 0}, "mean_difference": 0.985, "mean_absolute_difference_as_percent_of_the_mean_size": 8.4, "mean_absolute_difference_in_changes_between_members_as_percent_of_their_mean_size": 35.8}}}, {"quantity": "the wurtzite phase's e33, in C/m²", "methods_and_checks": ["DFT, for one domain at 0 K, from structures that the learned potential PET-MAD proposed. Each functional has its own relaxations. This quantity wasn't checked against measurements in GaN."], "members": [{"member": "Be", "r²SCAN+rVV10": 1.11, "r²SCAN": 1.03, "PBEsol": 1.06, "LDA": 1.15, "HSE06": 1.07}, {"member": "Mg", "note": "Its own record lists a doubt. In PBEsol and LDA the wurtzite phase's gap is under 0.6 eV, where a functional's error in the gap can weigh heavily on the responses.", "r²SCAN+rVV10": 1.22, "r²SCAN": 1.14, "PBEsol": 1.18, "LDA": 1.26, "HSE06": 1.16}, {"member": "Ca", "note": "Its own record lists a doubt. In r²SCAN+rVV10 and r²SCAN the wurtzite phase's gap is under 0.6 eV, where a functional's error in the gap can weigh heavily on the responses.", "r²SCAN+rVV10": 1.27, "r²SCAN": 1.19, "HSE06": 1.19}, {"member": "Sr", "note": "No value in r²SCAN+rVV10. Its gap is under 0.3 eV, so no response was calculated.", "HSE06": 1.04}, {"member": "Zn", "note": "Its own record lists a doubt. In r²SCAN+rVV10 and r²SCAN the wurtzite phase's gap is under 0.6 eV, where a functional's error in the gap can weigh heavily on the responses.", "r²SCAN+rVV10": 1.03, "r²SCAN": 0.95, "HSE06": 0.96}], "agreement": {"margin": 0.015, "all methods": {"on_each_member's_sign": {"agree": 4, "disagree": 0}, "on_each_pair's_order": {"agree": 6, "disagree": 0}}, "r²SCAN+rVV10 against HSE06": {"on_each_member's_sign": {"agree": 4, "disagree": 0}, "on_each_pair's_order": {"agree": 6, "disagree": 0}, "mean_difference": 0.0625, "mean_absolute_difference_as_percent_of_the_mean_size": 5.7, "mean_absolute_difference_in_changes_between_members_as_percent_of_their_mean_size": 16.7}, "r²SCAN against HSE06": {"on_each_member's_sign": {"agree": 4, "disagree": 0}, "on_each_pair's_order": {"agree": 6, "disagree": 0}, "mean_difference": -0.0175, "mean_absolute_difference_as_percent_of_the_mean_size": 1.6, "mean_absolute_difference_in_changes_between_members_as_percent_of_their_mean_size": 16.7}, "PBEsol against HSE06": {"on_each_member's_sign": {"agree": 2, "disagree": 0}, "on_each_pair's_order": {"agree": 1, "disagree": 0}, "mean_difference": 0.005, "mean_absolute_difference_as_percent_of_the_mean_size": 1.3, "mean_absolute_difference_in_changes_between_members_as_percent_of_their_mean_size": 33.3}, "LDA against HSE06": {"on_each_member's_sign": {"agree": 2, "disagree": 0}, "on_each_pair's_order": {"agree": 1, "disagree": 0}, "mean_difference": 0.09, "mean_absolute_difference_as_percent_of_the_mean_size": 8.1, "mean_absolute_difference_in_changes_between_members_as_percent_of_their_mean_size": 22.2}}}, {"quantity": "the wurtzite phase's d33 with its plane clamped, in pm/V", "methods_and_checks": ["DFT, for one domain at 0 K, from structures that the learned potential PET-MAD proposed. Each functional has its own relaxations. This quantity wasn't checked against measurements in GaN."], "members": [{"member": "Be", "r²SCAN+rVV10": 3.33, "r²SCAN": 3.13, "PBEsol": 3.3, "LDA": 3.36, "HSE06": 3.19}, {"member": "Mg", "note": "Its own record lists a doubt. In PBEsol and LDA the wurtzite phase's gap is under 0.6 eV, where a functional's error in the gap can weigh heavily on the responses.", "r²SCAN+rVV10": 4.28, "r²SCAN": 4.06, "PBEsol": 4.4, "LDA": 4.42, "HSE06": 4.06}, {"member": "Ca", "note": "Its own record lists a doubt. In r²SCAN+rVV10 and r²SCAN the wurtzite phase's gap is under 0.6 eV, where a functional's error in the gap can weigh heavily on the responses.", "r²SCAN+rVV10": 5.94, "r²SCAN": 5.63, "HSE06": 5.44}, {"member": "Sr", "note": "No value in r²SCAN+rVV10. Its gap is under 0.3 eV, so no response was calculated.", "HSE06": 5.21}, {"member": "Zn", "note": "Its own record lists a doubt. In r²SCAN+rVV10 and r²SCAN the wurtzite phase's gap is under 0.6 eV, where a functional's error in the gap can weigh heavily on the responses.", "r²SCAN+rVV10": 3.21, "r²SCAN": 2.99, "HSE06": 3.02}], "agreement": {"margin": 0.05, "all methods": {"on_each_member's_sign": {"agree": 4, "disagree": 0}, "on_each_pair's_order": {"agree": 6, "disagree": 0}}, "r²SCAN+rVV10 against HSE06": {"on_each_member's_sign": {"agree": 4, "disagree": 0}, "on_each_pair's_order": {"agree": 6, "disagree": 0}, "mean_difference": 0.263, "mean_absolute_difference_as_percent_of_the_mean_size": 6.7, "mean_absolute_difference_in_changes_between_members_as_percent_of_their_mean_size": 13.7}, "r²SCAN against HSE06": {"on_each_member's_sign": {"agree": 4, "disagree": 0}, "on_each_pair's_order": {"agree": 6, "disagree": 0}, "mean_difference": 0.025, "mean_absolute_difference_as_percent_of_the_mean_size": 1.8, "mean_absolute_difference_in_changes_between_members_as_percent_of_their_mean_size": 9.6}, "PBEsol against HSE06": {"on_each_member's_sign": {"agree": 2, "disagree": 0}, "on_each_pair's_order": {"agree": 1, "disagree": 0}, "mean_difference": 0.225, "mean_absolute_difference_as_percent_of_the_mean_size": 6.2, "mean_absolute_difference_in_changes_between_members_as_percent_of_their_mean_size": 26.4}, "LDA against HSE06": {"on_each_member's_sign": {"agree": 2, "disagree": 0}, "on_each_pair's_order": {"agree": 1, "disagree": 0}, "mean_difference": 0.265, "mean_absolute_difference_as_percent_of_the_mean_size": 7.3, "mean_absolute_difference_in_changes_between_members_as_percent_of_their_mean_size": 21.8}}}, {"quantity": "the wurtzite phase's thickness coupling kt², in %", "methods_and_checks": ["DFT, for one domain at 0 K, from structures that the learned potential PET-MAD proposed. Each functional has its own relaxations. This quantity wasn't checked against measurements in GaN."], "members": [{"member": "Be", "r²SCAN+rVV10": 3.2, "r²SCAN": 2.8, "PBEsol": 2.8, "LDA": 3.2, "HSE06": 3.0}, {"member": "Mg", "note": "Its own record lists a doubt. In PBEsol and LDA the wurtzite phase's gap is under 0.6 eV, where a functional's error in the gap can weigh heavily on the responses.", "r²SCAN+rVV10": 4.8, "r²SCAN": 4.3, "PBEsol": 4.3, "LDA": 4.9, "HSE06": 4.6}, {"member": "Ca", "note": "Its own record lists a doubt. In r²SCAN+rVV10 and r²SCAN the wurtzite phase's gap is under 0.6 eV, where a functional's error in the gap can weigh heavily on the responses.", "r²SCAN+rVV10": 6.1, "r²SCAN": 5.5, "HSE06": 5.7}, {"member": "Sr", "note": "No value in r²SCAN+rVV10. Its gap is under 0.3 eV, so no response was calculated.", "HSE06": 4.2}, {"member": "Zn", "note": "Its own record lists a doubt. In r²SCAN+rVV10 and r²SCAN the wurtzite phase's gap is under 0.6 eV, where a functional's error in the gap can weigh heavily on the responses.", "r²SCAN+rVV10": 2.7, "r²SCAN": 2.3, "HSE06": 2.7}], "agreement": {"margin": 0.15, "all methods": {"on_each_member's_sign": {"agree": 4, "disagree": 0}, "on_each_pair's_order": {"agree": 6, "disagree": 0}}, "r²SCAN+rVV10 against HSE06": {"on_each_member's_sign": {"agree": 4, "disagree": 0}, "on_each_pair's_order": {"agree": 6, "disagree": 0}, "mean_difference": 0.2, "mean_absolute_difference_as_percent_of_the_mean_size": 5.0, "mean_absolute_difference_in_changes_between_members_as_percent_of_their_mean_size": 11.3}, "r²SCAN against HSE06": {"on_each_member's_sign": {"agree": 4, "disagree": 0}, "on_each_pair's_order": {"agree": 6, "disagree": 0}, "mean_difference": -0.275, "mean_absolute_difference_as_percent_of_the_mean_size": 6.9, "mean_absolute_difference_in_changes_between_members_as_percent_of_their_mean_size": 6.6}, "PBEsol against HSE06": {"on_each_member's_sign": {"agree": 2, "disagree": 0}, "on_each_pair's_order": {"agree": 1, "disagree": 0}, "mean_difference": -0.25, "mean_absolute_difference_as_percent_of_the_mean_size": 6.6, "mean_absolute_difference_in_changes_between_members_as_percent_of_their_mean_size": 6.2}, "LDA against HSE06": {"on_each_member's_sign": {"agree": 2, "disagree": 0}, "on_each_pair's_order": {"agree": 1, "disagree": 0}, "mean_difference": 0.25, "mean_absolute_difference_as_percent_of_the_mean_size": 6.6, "mean_absolute_difference_in_changes_between_members_as_percent_of_their_mean_size": 6.3}}}, {"quantity": "the wurtzite phase's C33, in GPa", "methods_and_checks": ["DFT, for one domain at 0 K, from structures that the learned potential PET-MAD proposed. Each functional has its own relaxations. Against measurements, the stiffness of stress-free cells in r²SCAN+rVV10 had errors of −2 to +5% (5 values) in GaN."], "members": [{"member": "Be", "r²SCAN+rVV10": 334.0, "r²SCAN": 329.0, "PBEsol": 322.0, "LDA": 342.0, "HSE06": 334.0}, {"member": "Mg", "note": "Its own record lists a doubt. In PBEsol and LDA the wurtzite phase's gap is under 0.6 eV, where a functional's error in the gap can weigh heavily on the responses.", "r²SCAN+rVV10": 284.0, "r²SCAN": 282.0, "PBEsol": 267.0, "LDA": 285.0, "HSE06": 287.0}, {"member": "Ca", "note": "Its own record lists a doubt. In r²SCAN+rVV10 and r²SCAN the wurtzite phase's gap is under 0.6 eV, where a functional's error in the gap can weigh heavily on the responses.", "r²SCAN+rVV10": 213.0, "r²SCAN": 212.0, "HSE06": 218.0}, {"member": "Sr", "note": "No value in r²SCAN+rVV10. Its gap is under 0.3 eV, so no response was calculated.", "HSE06": 199.0}, {"member": "Zn", "note": "Its own record lists a doubt. In r²SCAN+rVV10 and r²SCAN the wurtzite phase's gap is under 0.6 eV, where a functional's error in the gap can weigh heavily on the responses.", "r²SCAN+rVV10": 320.0, "r²SCAN": 316.0, "HSE06": 318.0}], "agreement": {"margin": 1.5, "all methods": {"on_each_member's_sign": {"agree": 4, "disagree": 0}, "on_each_pair's_order": {"agree": 6, "disagree": 0}}, "r²SCAN+rVV10 against HSE06": {"on_each_member's_sign": {"agree": 4, "disagree": 0}, "on_each_pair's_order": {"agree": 6, "disagree": 0}, "mean_difference": -1.5, "mean_absolute_difference_as_percent_of_the_mean_size": 0.9, "mean_absolute_difference_in_changes_between_members_as_percent_of_their_mean_size": 6.3}, "r²SCAN against HSE06": {"on_each_member's_sign": {"agree": 4, "disagree": 0}, "on_each_pair's_order": {"agree": 6, "disagree": 0}, "mean_difference": -4.5, "mean_absolute_difference_as_percent_of_the_mean_size": 1.6, "mean_absolute_difference_in_changes_between_members_as_percent_of_their_mean_size": 3.2}, "PBEsol against HSE06": {"on_each_member's_sign": {"agree": 2, "disagree": 0}, "on_each_pair's_order": {"agree": 1, "disagree": 0}, "mean_difference": -16.0, "mean_absolute_difference_as_percent_of_the_mean_size": 5.2, "mean_absolute_difference_in_changes_between_members_as_percent_of_their_mean_size": 17.0}, "LDA against HSE06": {"on_each_member's_sign": {"agree": 2, "disagree": 0}, "on_each_pair's_order": {"agree": 1, "disagree": 0}, "mean_difference": 3.0, "mean_absolute_difference_as_percent_of_the_mean_size": 1.6, "mean_absolute_difference_in_changes_between_members_as_percent_of_their_mean_size": 21.3}}}]}